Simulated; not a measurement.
{"formula": "Sc4CSb2N", "space_group": "P-3m1", "property": "plasma frequency and Fermi velocity", "method": {"name": "r²SCAN", "program": "The DFT code and BoltzTraP2 26.3.1", "known_error": "In our tests on 28 metals, its plasma frequencies missed the measured ones by 13% in the median and were mostly too high, most of all in the magnets Fe and FeSn, at 1.7 and 2.6 times the measured."}, "notes": ["BoltzTraP2 interpolated the bands from 180 irreducible k-points. The sums over the Fermi surface are at 300 K, without spin–orbit coupling. The plasma frequency is Drude's, unscreened. All electrons are taken to have one mean free path λ, which isn't calculated. Correlations that make electrons heavier are left out."], "structure": {"cell": {"a": 3.389, "c": 14.024}, "sites": [["Sc", "2d", "1/3", "2/3", 0.0854], ["Sc", "2d", "1/3", "2/3", 0.417], ["C", "1a", 0, 0, 0], ["Sb", "2d", "1/3", "2/3", 0.7463], ["N", "1b", 0, 0, 0.5]], "relaxed_in": "r²SCAN", "starting_structure": "a calculated one from the Open Quantum Materials Database"}, "values": {"plasma_frequency_eV": 4.48, "rms_fermi_velocity_1e5_m_per_s": 4.97, "resistivity_times_mean_free_path_1e-16_ohm_m2": 14.5, "lowest_plasma_frequency_eV": 1.77, "highest_plasma_frequency_eV": 5.34, "resistivity_times_mean_free_path_along_best_axis_1e-16_ohm_m2": 10.6, "resistivity_times_mean_free_path_along_worst_axis_1e-16_ohm_m2": 53.9}, "ground_state": {"method": "r²SCAN", "program": "dft", "energy_above_hull_meV_per_atom": 125, "magnetic_order": "none"}, "notes_on_the_results": {"notes": ["The plasma frequency is 5.34 eV in the ab plane and 1.77 along c, with a root mean square of 4.48. On their own k-mesh, these sums have 0.54 states per eV and atom at the Fermi level.", "The resistivity times λ is 10.6 × 10⁻¹⁶ Ω m² in the ab plane and 53.9 along c, with a harmonic mean of 14.5."]}, "run_times": {"this_property": ["r²SCAN single point with band energies (8 atoms, 432 k-points, bands at 88 k-points): 16 s on 4 vCPUs (AMD EPYC).", "r²SCAN single point with band energies, 2 runs (8 atoms, 432 k-points): 5 s (bands at 180 k-points) and 8 s (bands at 320 k-points) on 16 vCPUs (AMD EPYC).", "BoltzTraP2, band interpolation and Boltzmann transport, 2 runs (8 atoms, 6 bands): 8 s (88 irreducible k-points) and 8 s (180 irreducible k-points) on 4 vCPUs (AMD EPYC).", "Together these used 5.6 vCPU-minutes."]}}